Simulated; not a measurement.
{"property": "core-level binding energies and their shifts (XPS)", "surface": "bare Ge(100), with buckled dimers (p(2×2))", "species": "CoCp(CO)2 (dicarbonyl(cyclopentadienyl)cobalt), adsorbed whole. Its Co is bonded to 1 Ge of the surface.", "structure_from": "r²SCAN+rVV10 in our DFT code relaxed it, after a search with a learned potential. It's the lowest structure found in which the adsorbate stays whole, and its reactions, which may lead lower, weren't searched for. In that functional it lies at -1.32 eV from the clean slab and the free adsorbate.", "series": ["Core levels after adsorption of compounds of Co on bare Ge(100), with buckled dimers (p(2×2)), changing the ligands", "Core levels after adsorption of CoCp(CO)2 on the bare (100) faces of group IV, changing the crystal", "Core levels after adsorption of CoCp(CO)2 on Ge(100), changing how the surface is ended"], "slab": "The slab was cut from the bulk crystal, with 7 atomic layers and an H-capped back. The lowest 2 layers and their H are held. Here its cell has 56 Ge, 21 H, Co, 7 C and 2 O in all, on 1.28 nm², which makes 0.78 of the added species per nm². The p(2×2) buckling stands in for the real face's closely related c(4×2).", "definition": "A binding energy is the energy that takes one electron out of that atom's core shell, with the other electrons relaxed and the nuclei held, as in the main line of an X-ray photoelectron spectrum (XPS). It counts from the clean face's vacuum level, with the substrate's own lines held where they are on the clean face, as spectra are aligned in practice. A measured spectrum counts from the sample's Fermi level, and so lies several eV lower, so it's the distances between the lines here, the substrate's included, that compare with one. A shift is this line less the other, so that a positive one is a higher binding energy. Its initial-state part is the change in the depth of the shell's Kohn–Sham level without a hole, and its final-state part is the rest, which is negative where the hole is better screened. Satellites, multiplets and vibrations are left out.", "method": "Plane-wave PAW DFT in VASP 6.6.1, in r²SCAN, HSE06 and PBEsol, all on that one structure, with a cutoff of 450 eV, real-space projectors, Gaussian smearing of 0.05 eV, a shifted 2×2 mesh, and the Coulomb kernel cut off across the vacuum. The PAW files are Ge_d, H, Co, C and O. Each energy is the difference of two self-consistent total energies, with and without the hole (ΔSCF). The hole is spherical and has no spin, and the rest of the core is frozen. The runs have no spin. The electron leaves the slab. Our own classical correction turns the thin slab, with a hole in every cell, into a thick solid with one hole. It treats the hole as a charge in a layered dielectric (after Komsa and Pasquarello, Phys. Rev. Lett. 110, 095505, 2013), whose permittivity is the slab's own answer to a field in r²SCAN. With a hole the bands' fillings are held, with few or no empty bands, so VASP's warnings of too few bands and of their order are expected. The energy is minimised until a step gains under 3 meV, or for at most 16 steps (twice, if those still gain over 30), in PBEsol from the ground state's orbitals, and then in each other functional from the last one's. That aims at the state which grows out of the ground state, though where the hole pulls an empty level down, electrons can drift into it. Ge's 3d shell is in the valence, so a hole in its 3p shell stands in for one in 3d. HSE06 took one point of that mesh, plus r²SCAN's change from there to the whole mesh. Charges are Bader's, from critic2, and count the hole's own. They're only a rough guide to a shift, since a hole makes its atom's basin swell, and the border between two atoms of one element moves easily. So a species' gain of Bader electrons overstates what the hole draws from the slab, most of all where its atom is bonded to the surface. A bond here is a distance within about 0.4 Å of the sum of two covalent radii.", "scale": "The calculation gives only differences, so each functional is made to match one measured line of each element, which no shift depends on: Co 2p3/2 at 778.06 eV from the Fermi level in CoTe₂ (as given by Shelke et al., 2025), with HSE06 made to match r²SCAN on CoCp(CO)2 gas instead; O 1s at 539.9 eV in H2O gas (as given by Ozaki et al., 2016); C 1s at 290.84 eV in CH4 gas (as given by Wang and Chong, 2025); Ge 3d5/2 at 36.85 eV in GeH4 gas (our estimate from the unresolved doublet's 36.9 eV in Perry and Jolly, 1973, on a later calibration). ", "known_errors": "Our lab check was on bare and ended faces of Si, Ge, diamond and SiC, small organic molecules on Si and Ge, and bare III–V faces. r²SCAN missed 31 measured shifts between two lines of one element in one sample by 0.12 eV on average, or 25% of their mean size (HSE06 by 0.12 eV and PBEsol by 0.14 eV), and by 0.6 at most, and had the right sign in 24 of the 25 of 0.2 eV or more. It missed 6 distances between lines of unlike elements by 0.17 eV on average, or 0.06% (HSE06 by 0.16 eV and PBEsol by 0.24 eV), and by 0.3 at most. In a change of those from one species or surface to another it missed by 0.23 eV, or 25% of the changes' mean size. That met our own marks. It had no case like this one, with such a species on this sort of substrate, so these values' errors may be larger. A transition metal's own line in a compound is less sure: r²SCAN missed 6 measured shifts of Ti, Cr, Fe and Co between gases by 0.45 eV on average, or 18% (HSE06 by 0.30 eV). The scale of Co is set in a metallic crystal, and carries over to other materials less well. On such scales r²SCAN's binding energies of gases were off from measurements by -0.1 to +0.1 eV for Sn, -1.2 to -0.3 eV for Ti, -1.1 to -0.3 eV for Cr, +0.3 to +0.4 eV for Fe and +0.2 to +0.9 eV for Co (at most 0.3%), and no other element was tested. A distance between such a line and another element's has that error too, and shifts between like compounds should be surer. On the molecules by which we chose the PAW files, r²SCAN's shifts differed on average from those of all-electron PySCF, whose whole core relaxes, by 0.04 eV for Co (5%; 2 molecules; 0.17 eV in the final-state part alone), 0.03 eV for O (2%; 8 molecules; 0.05 eV in the final-state part alone), 0.05 eV for C (1%; 10 molecules; 0.03 eV in the final-state part alone) and 0.04 eV for Ge (1%; 5 molecules; 0.10 eV in the final-state part alone). In tests on a few insulators and semiconductors, a line moved by 0.03 eV on average and 0.16 at most with the holes twice as far apart, at the same coverage (21 holes, in PBEsol); by 0.03 eV on average and 0.10 at most with a thicker slab (9 holes, in PBEsol); by 0.01 eV on average and 0.08 at most with a finer k-mesh (15 holes, in PBEsol); by 0.03 eV on average and 0.13 at most with a cutoff of 600 eV and exact projectors (9 holes, in r²SCAN). No shift of a surface species from a free molecule was checked against measurements, and such a one also has the error of the face's vacuum level. The lines are for this coverage, and include the field of the species in the other cells. In three PBEsol tests outside metals, a quarter of the coverage moved a line by 0.14 to 0.37 eV, or 14 to 27% of the species' change to the vacuum level. A line also depends on its structure: bonds 0.02 Å shorter moved one molecule's Hf 4f by 0.22 eV.", "substrate": {"about": "Its own lines are of a hole on one atom near the clean slab's middle, which is only 4 Å under its outermost atoms, moved by their initial-state shifts to the mean of that element's atoms there.", "binding_energy_eV": {"Ge 3d5/2": {"r²SCAN": 33.8, "HSE06": 33.82, "PBEsol": 33.82}}, "standard_deviation_of_those_atoms'_levels_in_r²SCAN_eV": {"Ge": 0.07}, "electronic_permittivity_in_the_slab's_middle_in_r²SCAN": 17.5, "change_of_the_vacuum_level_from_the_clean_face's_in_r²SCAN_eV": -1.07}, "lines": [{"line": "Co 2p3/2", "atom": "Co1", "which_is": "Co in CoCp(CO)2, bonded to 7 C, and to Ge of the surface", "atoms_like_it_with_itself": 1, "bond_lengths_ang": {"C": "1.74 to 2.10", "surface Ge": [2.6]}, "height_over_the_clean_face's_outermost_heavy_atom_ang": 2.0, "doubt": "Its energy was slow to settle, probably as electrons drifted into a level that the hole pulls down. So every functional's value may include some or all of that transfer, and a measured line may be split, or lie higher. ", "binding_energy_eV": {"r²SCAN": 786.08, "HSE06": 786.12, "PBEsol": 785.92}, "shifts": [{"from": "free CoCp(CO)2's Co bonded to 7 C", "eV": {"r²SCAN": -0.39, "HSE06": -0.35, "PBEsol": -0.51}, "initial-state_part_in_r²SCAN_eV": 2.07, "final-state_part_in_r²SCAN_eV": -2.46}], "in_r²SCAN": {"bader_charge_without_and_with_the_hole_e": [0.54, 0.44], "species'_gain_of_bader_electrons_with_the_hole": 0.55, "correction_for_the_hole's_images_already_included_eV": 2.48}}, {"line": "O 1s", "atom": "O2", "which_is": "O in CoCp(CO)2, bonded to C", "atoms_like_it_with_itself": 2, "bond_lengths_ang": {"C": [1.14]}, "height_over_the_clean_face's_outermost_heavy_atom_ang": 2.6, "doubt": "Its energy was slow to settle, probably as electrons drifted into a level that the hole pulls down. So every functional's value may include some or all of that transfer, and a measured line may be split, or lie higher. ", "binding_energy_eV": {"r²SCAN": 538.7, "HSE06": 538.84, "PBEsol": 538.62}, "shifts": [{"from": "free CoCp(CO)2's O bonded to C", "eV": {"r²SCAN": -0.33, "HSE06": -0.27, "PBEsol": -0.46}, "initial-state_part_in_r²SCAN_eV": 1.66, "final-state_part_in_r²SCAN_eV": -1.99}], "in_r²SCAN": {"bader_charge_without_and_with_the_hole_e": [-1.14, -0.7], "species'_gain_of_bader_electrons_with_the_hole": 0.46, "correction_for_the_hole's_images_already_included_eV": 2.57}}, {"line": "C 1s", "atom": "C3", "which_is": "C in CoCp(CO)2, bonded to H, 2 C and Co", "atoms_like_it_with_itself": 5, "bond_lengths_ang": {"H": [1.08], "C": [1.42, 1.44], "Co": [2.06]}, "height_over_the_clean_face's_outermost_heavy_atom_ang": 1.8, "doubt": "Its energy was slow to settle, probably as electrons drifted into a level that the hole pulls down. So every functional's value may include some or all of that transfer, and a measured line may be split, or lie higher. ", "binding_energy_eV": {"r²SCAN": 290.38, "HSE06": 290.42, "PBEsol": 290.42}, "shifts": [{"from": "free CoCp(CO)2's C bonded to H, 2 C and Co", "eV": {"r²SCAN": -0.52, "HSE06": -0.46, "PBEsol": -0.59}, "initial-state_part_in_r²SCAN_eV": 1.47, "final-state_part_in_r²SCAN_eV": -1.99}], "in_r²SCAN": {"bader_charge_without_and_with_the_hole_e": [-0.12, -1.23], "species'_gain_of_bader_electrons_with_the_hole": 0.4, "range_of_the_like_atoms'_initial-state_shifts_from_this_one_eV": [-0.12, 0.08], "correction_for_the_hole's_images_already_included_eV": 2.57}}, {"line": "C 1s", "atom": "C4", "which_is": "C in CoCp(CO)2, bonded to O and Co", "atoms_like_it_with_itself": 2, "bond_lengths_ang": {"O": [1.14], "Co": [1.74]}, "height_over_the_clean_face's_outermost_heavy_atom_ang": 2.3, "doubt": "Its energy was slow to settle, probably as electrons drifted into a level that the hole pulls down. So every functional's value may include some or all of that transfer, and a measured line may be split, or lie higher. ", "binding_energy_eV": {"r²SCAN": 292.44, "HSE06": 292.92, "PBEsol": 292.48}, "shifts": [{"from": "free CoCp(CO)2's C bonded to O and Co", "eV": {"r²SCAN": -0.39, "HSE06": -0.3, "PBEsol": -0.39}, "initial-state_part_in_r²SCAN_eV": 1.72, "final-state_part_in_r²SCAN_eV": -2.11}], "in_r²SCAN": {"bader_charge_without_and_with_the_hole_e": [1.01, 0.35], "species'_gain_of_bader_electrons_with_the_hole": 0.57, "correction_for_the_hole's_images_already_included_eV": 2.5}}, {"line": "Ge 3d5/2", "atom": "Ge5", "which_is": "surface Ge bonded to 3 Ge, and to Co of the species", "atoms_like_it_with_itself": 1, "bond_lengths_ang": {"Ge": [2.5, 2.5, 2.59], "species Co": [2.6]}, "height_over_the_clean_face's_outermost_heavy_atom_ang": -0.5, "binding_energy_eV": {"r²SCAN": 33.83, "HSE06": 33.95, "PBEsol": 33.87}, "shifts": [{"from": "the substrate's own line", "eV": {"r²SCAN": 0.03, "HSE06": 0.13, "PBEsol": 0.05}, "initial-state_part_in_r²SCAN_eV": 0.1, "final-state_part_in_r²SCAN_eV": -0.07}], "in_r²SCAN": {"bader_charge_without_and_with_the_hole_e": [0.07, -0.24], "correction_for_the_hole's_images_already_included_eV": 2.3}}], "agreement_of_the_functionals": {"shifts_whose_sign_they_agree_on": 4, "shifts_whose_sign_they_disagree_on": 0, "other_shifts_within_0.1_eV_of_zero_in_one_or_more": 1, "their_mean_span": "0.13 eV, or 40% of the shifts' mean size"}, "clean_face's_top_atoms'_binding_energies_in_r²SCAN_eV": ["Ge bonded to 3 Ge, 0.0 Å deep: 33.29", "Ge bonded to 4 Ge, 1.6 Å deep: 33.65", "Ge bonded to 3 Ge, 0.8 Å deep: 33.86"], "structure": {"about": "In Å, with z along the outward normal. The atoms with lines are numbered, and the rest of the species and the slab's nearest atoms follow.", "cell_ang": [[11.313, 0.0, 0.0], [0.0, 11.313, 0.0], [0.0, 0.0, 24.0]], "atoms": ["Co1 0.00 0.00 0.00", "O2 -0.12 -2.82 0.59", "C3 -2.02 0.38 -0.21", "C4 -0.07 -1.71 0.30", "Ge5 0.62 -0.62 -2.45", "C -0.64 1.65 1.13", "C -0.41 2.01 -0.25", "C -1.30 1.26 -1.06", "C -1.63 0.65 1.15", "H -0.11 2.05 1.98", "H 0.32 2.73 -0.60", "H -1.39 1.32 -2.13", "H -2.74 -0.36 -0.52", "H -2.00 0.14 2.02", "C 1.71 0.09 0.30", "O 2.82 0.13 0.58", "Ge -1.42 -1.51 -3.57", "Ge 1.52 1.43 -3.56", "Ge 2.42 -2.42 -1.97", "Ge -3.41 3.42 -1.98", "Ge -2.45 -3.21 -2.02", "Ge -4.27 1.64 -3.56", "Ge 3.22 2.46 -2.02", "Ge -1.63 4.28 -3.56", "Ge -2.86 0.05 -4.88", "Ge -0.05 2.87 -4.88", "Ge -0.05 -2.76 -5.17", "Ge 2.77 0.06 -5.16"]}, "run_times": ["the ground state of a slab in VASP, in PBEsol and then r²SCAN, with its answer to a field (87 atoms): 1,094 s on 16 vCPUs (Intel Xeon).", "the ground state of a slab in VASP, in PBEsol and then r²SCAN and then HSE06 (87 atoms): 2,641 s on 16 vCPUs (Intel Xeon).", "a core hole of a slab in VASP, in PBEsol and then r²SCAN, 5 runs (87 atoms): 507 to 838 s each on 16 vCPUs (AMD EPYC, Intel Xeon).", "a core hole of a slab in VASP, in PBEsol and then r²SCAN and then HSE06, 5 runs (87 atoms): 1,691 to 3,204 s each on 16 vCPUs (AMD EPYC, Intel Xeon)."]}